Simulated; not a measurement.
{"formula": "Ba3SiO", "space_group": "C2/m", "property": "electric field gradients and quadrupole couplings", "method": {"name": "r²SCAN+rVV10", "program": "dft", "known_error": "In our tests on 74 crystals, 83 quadrupole couplings of various elements lay typically 10% from the measured ones, and within 25% four times in five, though small ones can be far off."}, "notes": ["The gradients are for atoms at rest. Vzz is the tensor's principal value of largest size. A coupling is the size of eQVzz/h, for the isotope's tabulated quadrupole moment Q (Stone, IAEA, INDC(NDS)-0833, 2021). A site's number counts its element's sites in the structure's order."], "caution": "Some of these results are doubtful; see the notes after them.", "values": {"sites": {"Ba1": {"Vzz_1e21_V_per_m2": -4.84, "asymmetry": 0.79, "isotope": "137Ba", "quadrupole_coupling_size_MHz": 27.6, "highest_NQR_line_MHz": 15.2}, "Ba2": {"Vzz_1e21_V_per_m2": -15.1, "asymmetry": 0.33, "isotope": "137Ba", "quadrupole_coupling_size_MHz": 86.3, "highest_NQR_line_MHz": 43.9}, "Ba3": {"Vzz_1e21_V_per_m2": -15.1, "asymmetry": 0.17, "isotope": "137Ba", "quadrupole_coupling_size_MHz": 86.1, "highest_NQR_line_MHz": 43.3}, "Si": {"Vzz_1e21_V_per_m2": 2.61, "asymmetry": 0.98}, "O": {"Vzz_1e21_V_per_m2": 1.02, "asymmetry": 0.42, "Vzz_axis": "at 78° to its shortest bond (to Ba)", "isotope": "17O", "quadrupole_coupling_size_MHz": 0.631, "highest_NQR_line_MHz": 0.183}}}, "structure": {"cell": {"a": 14.937, "b": 4.902, "c": 10.263, "beta": 106.63}, "sites": [["Ba", "4i", -0.0037, 0, 0.3076], ["Ba", "4i", 0.2449, 0, 0.6612], ["Ba", "4i", 0.3454, 0, 0.0699], ["Si", "4i", 0.4141, 0, 0.4691], ["O", "4i", 0.1948, 0, 0.8742]], "relaxed_in": "r²SCAN+rVV10", "starting_structure": "a calculated one from the Alexandria database"}, "ground_state": {"method": "r²SCAN+rVV10", "program": "dft", "energy_above_hull_meV_per_atom": 116, "magnetic_order": "none"}, "notes_on_the_results": {"notes": ["By Löwdin's projections, O's p orbital along the axis of Vzz holds 1.64 electrons, and the two across it 1.66 each on average. These counts move charge from anions to cations, so they compare only between sites with like neighbours, and to about 0.03 electron. In our tests an imbalance of under 0.2 electron followed the gradient poorly.", "At Ba1, Ba2, Ba3 and Si, a coarser mesh of k-points may change the gradient by up to a quarter, or by 0.04 × 10²¹ V/m² where it is small.", "Where the asymmetry is near 1, Vzz's sign and axis say little.", "The remaining notes are on the crystal's structure and ground state.", "The crystal's strongest bonds, judged by their lengths, formed layers before its relaxation, and now form a three-dimensional network.", "The crystal lies 116 meV per atom above another structure of this formula, one from the Materials Project in space group Pnma."]}, "run_times": {"this_property": ["r²SCAN+rVV10 single point with electric field gradients, 2 runs (10 atoms): 21 s (648 k-points) and 33 s (1,152 k-points) on 16 vCPUs (AMD EPYC).", "r²SCAN+rVV10 single point (10 atoms, 288 k-points): 15 s on 16 vCPUs (AMD EPYC).", "Together these used 18 vCPU-minutes."]}}